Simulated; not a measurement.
{"film": "amorphous Ga–Zn oxide (Ga:Zn = 1:5)", "defect": "two H in an oxygen vacancy", "method": "Plane-wave PAW DFT in VASP 6.6.1, with the potentials In_d, Ga_d_GW, Zn, O and H, at 450 eV, in a periodic amorphous cell of about 72 metal atoms, made self-consistent at the one k-point (¼, ¼, ¼). Each run begins with a rough one in PBEsol, which in a charged cell gives a BRMIX warning, as it starts from neutral atoms. Every run is a single point at a structure that r²SCAN relaxed in our DFT code, in a cell that a learned potential had quenched. A defect's structure is a minimum from a search about one site. It needn't be the lowest there, nor its charge the stable one. The cell has one defect for about 100 O, and a uniform background cancels any charge. Its O are matched to the perfect film's by the least movement, which also names any vacant site, and a distance from the defect is from the nearest of that site and its H. r²SCAN and LAK are meta-GGAs, and HSE06 is a screened hybrid. A quadrupole coupling, as NMR sees it, is C_Q = eQV_zz/h, where V_zz is the largest principal value in size of the electric field gradient at the nucleus, with the atoms at rest and no spin. η is that tensor's asymmetry, from 0 to 1, and near 1 the sign of C_Q means little. Q is 2.85783 for ²H, −25.58 for ¹⁷O, 772 for ¹¹⁵In, 107 for ⁷¹Ga and 122 for ⁶⁷Zn, in mb (Pyykkö, Mol. Phys. 116, 1328, 2018), the last good to 8%. The cores are frozen, so their polarisation is left out. The atoms described are any H, any hydroxyl's O, the nearest metal to any H on metal and, where electrons are trapped, the nearby metal or pair of metals whose spheres gain most s electrons in r²SCAN. Beside an H, those must also match the metals that hold the electrons in our DFT code. If that leaves no O or no metal, the most changed one is added, which is that within 4 Å whose 1s level the defect moves most, up or down. In, Ga and Zn count as bonded to O within 2.65, 2.35 and 2.5 Å, and to H within 2.45, 2.2 and 2.25, and H to O within 1.3.", "film's_making": "The film is modelled by 7 cubic, periodic and stoichiometric cells of 150 atoms, with no surface and no hydrogen of their own. A learned potential cooled each from a melt, at 30 K/ps from 1,900 to 700 K, at no pressure. Most compositions were cooled more slowly, but those like this one then tend to crystallise. 1 more of this film's cells was dropped for beginning to crystallise. r²SCAN relaxed the cells to zero pressure, though a cube keeps a shear stress of about 1 GPa, and aged them: it put a vacancy (neutral, and +2) or a proton at each O, or a hydride beside each metal atom, relaxed, undid that and relaxed again, and kept any form that was over 0.04 eV lower with no O–O or metal–metal bond. A wider search can still find lower ones. A sputtered or ALD film isn't made so, and its structure may differ.", "known_errors": "Against PySCF's r²SCAN with all electrons in 11 small molecules, the gradients at In, Ga and Zn were on average 10 to 12% too small with the usual potentials, and 2 to 4% with semicore ones, which free the next s and p shells. With either they were about 4% too small at O, and 3% too large at H. In four cells of amorphous InGaZnO₄, semicore potentials raised In's by 10%, Ga's by 9% and Zn's by 4%. No value here is corrected for that. In five defects' cells with the usual potentials, a cutoff of 600 eV or four k-points moved an element's in r²SCAN by under 1% on average. No larger cell was tried, and no second code has repeated a film.", "lab_check": "Against seven measured couplings of Zn, Ga and O in crystalline oxides and hydroxides, r²SCAN's median miss was 20%, which misses our bar of 15%, LAK's 20% and HSE06's 18%. r²SCAN's were 20 to 26% too small at three Ga, 43% at the one Zn, and up to 17% too large at three O. With semicore potentials, which we tried afterwards, its median miss was 18%. We found none at In or H, or in a film.", "series": "Quadrupole couplings: pairs of H in oxygen vacancies in amorphous Ga–Zn oxide (Ga:Zn = 1:5)", "cell": {"name": "cell 1, site 86", "atoms_with_no_defect": "Ga12 Zn60 O78", "side_Å": 12.43, "film's_density_g/cm³": 5.27}, "charge": "+2", "hydrogen_is": "one H on metal and a hydroxyl", "metals_about_the_vacant_site_in_the_perfect_film": "Ga2Zn", "atoms_within_4_Å_of_the_defect_or_described_below,_by_their_numbers_in_this_cell,_xyz_in_Å": "the vacant site: 0.25 -0.05 1.22; H 149: 0.00 0.00 0.00; H 150: -1.27 -0.68 -1.17; O 97: -1.93 -1.35 -1.42; Ga 8: -1.03 0.51 1.14; Zn 54: 1.78 -0.18 0.06; O 95: -0.13 1.29 2.54; Ga 0: 1.52 0.44 3.09; O 82: 2.41 -0.59 1.89; O 136: 0.51 -0.89 -2.67; Zn 47: -3.13 -0.08 -2.47; Zn 70: 0.40 -2.37 -1.58; O 75: -2.10 -0.96 1.53; Zn 39: -2.94 -2.14 0.09; O 144: -1.90 1.37 -2.84; Zn 41: -0.97 -1.37 -3.86; O 118: -2.14 1.80 0.51; O 127: 2.37 1.59 -0.29; O 143: 1.98 -2.01 -0.52; Zn 55: -1.63 2.56 -1.35; O 88: 0.85 -0.32 4.60; O 122: -2.84 -0.93 -4.27; O 119: 2.30 2.10 3.13; O 135: -0.29 -4.08 -1.35; Zn 58: 2.01 -3.14 1.11; O 79: 1.26 -3.14 2.80; O 123: -4.67 0.53 -1.48; Zn 64: 0.51 3.13 3.10; Zn 62: 2.61 2.82 1.28; Zn 35: 1.79 2.65 -1.90; Ga 2: -2.88 -1.07 3.16; O 139: 0.02 3.45 -1.66; O 92: -4.73 -2.37 -0.71; Zn 61: -4.05 1.90 -0.28; Ga 4: 1.33 -0.01 -4.02", "about_this_form": ["The film doesn't go back once this defect is undone, so its changes include a lasting rearrangement."], "nuclei": [{"nucleus": "²H of atom 149", "is": "an H on metal", "neighbours_(and_how_many_O_each_metal_has)": "Ga at 1.62 Å (3 O), Zn at 1.79 Å (3 O); nearest O at 2.75 and 2.77 Å; H at 1.86 Å", "C_Q_MHz": {"r²SCAN": 0.072, "LAK": 0.075, "HSE06": 0.074}, "η": {"r²SCAN": 0.36, "LAK": 0.35, "HSE06": 0.35}}, {"nucleus": "²H of atom 150", "is": "a hydroxyl's H", "neighbours_(and_how_many_O_each_metal_has)": "nearest O at 0.968 and 2.34 Å; its O has Zn at 1.98 Å (4 O), Zn at 2.04 Å (4 O); H at 1.86 Å", "C_Q_MHz": {"r²SCAN": 0.292, "LAK": 0.291, "HSE06": 0.294}, "η": {"r²SCAN": 0.03, "LAK": 0.03, "HSE06": 0.03}}, {"nucleus": "¹⁷O of atom 97", "is": "a hydroxyl's O", "neighbours_(and_how_many_O_each_metal_has)": "Zn at 1.98 Å (4 O), Zn at 2.04 Å (4 O); H at 0.968 Å", "from_the_defect_Å": 0.97, "in_the_perfect_film": "Ga at 1.87 Å (4 O), Zn at 2.01 Å (4 O), Zn at 2.05 Å (4 O), Zn at 2.06 Å (4 O)", "moved_from_there_Å": 0.6, "in_the_perfect_film_in_r²SCAN": {"C_Q_MHz": 2.19, "η": 0.63}, "C_Q_MHz": {"r²SCAN": -6.12, "LAK": -6.44, "HSE06": -6.2}, "η": {"r²SCAN": 0.37, "LAK": 0.34, "HSE06": 0.38}}, {"nucleus": "⁷¹Ga of atom 8", "is": "the nearest metal to an H on metal", "neighbours": "O at 1.82, 1.83 and 1.86 Å; H at 1.62 Å; nearest metal Zn at 3.09 Å", "from_the_defect_Å": 1.39, "in_the_perfect_film": "O at 1.80, 1.81, 1.83 and 1.87 Å; nearest metal Zn at 2.82 Å", "moved_from_there_Å": 0.89, "in_the_perfect_film_in_r²SCAN": {"C_Q_MHz": 15.9, "η": 0.22}, "C_Q_MHz": {"r²SCAN": 7.3, "LAK": 7.3, "HSE06": 7.7}, "η": {"r²SCAN": 0.07, "LAK": 0.09, "HSE06": 0.07}}], "other_atoms_within_4_Å": {"columns": "the atom (and its neighbours), its distance from the defect in Å, C_Q in MHz in the perfect film in r²SCAN, the same here in r²SCAN, LAK and HSE06, and η here in r²SCAN", "rows": ["Zn 54 (3 O and 1 H, was 4 O) 1.79 -13.0 -27.1 -27.2 -28.4 0.89", "O 95 (Ga2Zn, was GaZn3) 1.91 -2.20 4.49 4.18 4.69 0.63", "Ga 0 (4 O) 2.31 11.6 25.3 25.6 26.2 0.37", "O 82 (GaZn2, was Zn4) 2.33 -1.66 5.02 4.77 5.20 0.91", "O 136 (GaZn2) 2.34 4.41 -4.11 -3.81 -4.32 0.61", "Zn 47 (4 O) 2.35 16.6 -16.5 -16.8 -17.2 0.68", "Zn 70 (3 O, was 4 O) 2.41 27.5 51.3 52.1 52.2 0.52", "O 75 (Ga2Zn) 2.53 5.12 5.57 5.10 5.80 0.14", "Zn 39 (4 O) 2.55 23.1 23.0 23.4 23.2 0.28", "O 144 (Zn3, was Zn4) 2.72 4.72 4.94 4.59 5.10 0.50", "Zn 41 (4 O) 2.80 22.9 -16.4 -16.7 -17.0 0.70", "O 118 (GaZn3) 2.85 3.45 3.82 3.51 3.99 0.10", "O 127 (Zn4) 2.87 -2.76 -1.82 -1.77 -1.85 1.00", "O 143 (Zn4) 2.87 1.90 1.74 1.72 1.72 0.46", "Zn 55 (4 O) 3.26 15.3 23.3 23.7 23.9 0.26", "O 88 (Ga2Zn) 3.44 5.49 5.84 5.47 6.02 0.48", "O 122 (GaZn3) 3.48 -2.31 -3.48 -3.34 -3.61 0.47", "O 119 (GaZn3) 3.53 -2.02 1.55 1.42 1.64 0.25", "O 135 (Zn4) 3.54 1.83 2.31 2.23 -2.37 0.97", "Zn 58 (4 O) 3.56 -24.1 -29.0 -29.2 -30.2 0.36", "O 79 (GaZn2) 3.62 3.86 4.49 4.03 4.73 0.41", "O 123 (Zn4) 3.62 2.09 1.72 1.62 1.78 0.80", "Zn 64 (4 O) 3.70 37.9 27.9 28.5 28.3 0.53", "Zn 62 (4 O) 3.72 21.4 -16.5 -16.8 -17.3 0.45", "Zn 35 (4 O) 3.72 15.6 -15.8 -16.0 -16.5 0.91", "Ga 2 (4 O) 3.82 -20.4 15.9 15.8 16.4 0.73", "O 139 (GaZn2) 3.83 5.29 5.09 4.77 5.27 0.24", "O 92 (Zn4) 3.87 3.36 3.40 3.13 3.55 0.29", "Zn 61 (4 O, was 5 O) 3.90 -18.2 25.0 25.5 25.7 0.53", "Ga 4 (4 O) 3.92 28.4 11.8 11.9 12.3 0.90"]}, "run_times": ["r²SCAN ground state, with core levels and field gradients, in VASP, 2 runs (150 to 151 atoms): 291 to 404 s each on 16 vCPUs (Intel Xeon).", "LAK ground state, with core levels and field gradients, in VASP (151 atoms): 558 s on 16 vCPUs (AMD EPYC).", "HSE06 ground state, with core levels and field gradients, in VASP (151 atoms): 2,400 s on 16 vCPUs (Intel Xeon)."]}